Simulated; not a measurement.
{"formula": "C7H6Cl2N4", "space_group": "P2_1/c", "property": "point defect", "of": {"defect": "Cl vacancy", "site": ["Cl", "4e", 0.2059, 0.5389, 0.8433]}, "method": {"name": "DD-RSH-CAM supercell at one k-point, with the atoms held where r²SCAN+rVV10 left them after a search in PBEsol, and corrected for its size", "program": "VASP 6.6.1, with our DFT code for the band gap and the permittivities, and pydefect 0.10.1 for the correction", "known_error": "Seven anion vacancies' levels were 0.2 eV from measured ones on average."}, "notes": ["The exact exchange is cut off at 8.5 Å, the radius of a sphere of the supercell's volume, but the nearest images lie only 10.0 Å apart. A bond's or an ion's electrons spread over an Å or two, so they partly exchange with their own copies, which lowers the valence band, and can put a level in DD-RSH-CAM too high in the gap by perhaps 0.2 eV.", "The remaining notes are on the crystal's structure and ground state.", "In a crystal of molecules, the gap in r²SCAN+rVV10 was typically 35 to 45% narrower than by G₀W₀ in our tests."], "caution": "Some of these results are doubtful; see the notes after them.", "structure": {"cell": {"a": 4.127, "b": 10.005, "c": 21.21, "beta": 98.42}, "sites": [["C", "4e", 0.0611, 0.0022, 0.418], ["C", "4e", 0.0725, 0.0125, 0.9248], ["C", "4e", 0.1717, 0.0027, 0.1258], ["C", "4e", 0.1542, 0.1389, 0.4378], ["C", "4e", 0.1704, 0.1426, 0.9438], ["C", "4e", 0.2816, 0.1366, 0.1513], ["C", "4e", 0.3112, 0.6176, 0.6553], ["H", "4e", 0.1573, 0.2154, 0.1216], ["H", "4e", 0.1809, 0.5678, 0.9532], ["H", "4e", 0.2032, 0.0113, 0.5908], ["H", "4e", 0.1988, 0.5719, 0.4496], ["H", "4e", 0.2301, 0.1488, 0.2001], ["H", "4e", 0.5456, 0.1496, 0.1531], ["N", "4e", 0.0108, 0.2481, 0.9107], ["N", "4e", 0.2315, 0.74, 0.6387], ["N", "4e", 0.3879, 0.1742, 0.4842], ["N", "4e", 0.4001, 0.19, 0.9887], ["Cl", "4e", 0.2059, 0.5389, 0.8433], ["Cl", "4e", 0.3892, 0.1036, 0.7794]], "relaxed_in": "r²SCAN+rVV10", "starting_structure": "a measured one from the Crystallography Open Database"}, "values": {"stable_charges": null, "transition_levels": null}, "ground_state": {"method": "r²SCAN+rVV10", "program": "our DFT code", "energy_above_hull_meV_per_atom": 360, "magnetic_order": "none"}, "notes_on_the_results": {"notes": ["Charges from +3 to −1 were calculated, in a supercell of 228 atoms whose images lie 10.0 Å apart. There, at one mean-value k-point, away from Γ, VASP relaxed nine defect structures with PBEsol, and then, with r²SCAN+rVV10, the best at each charge that the defect held. A relaxation stops, often at its first step in the second functional, once it is predicted to gain under 4 meV more in the first or 8 meV in the second, and that gain is counted. One that runs out of steps may have up to 50 meV left. The size correction (after Kumagai and Oba) uses a static permittivity of 2.7 to 3.8 by axis. Of two sites it is on the one that is lowest at a charge of +1, by 1.89 eV in PBEsol. Its other charges were started only there, and on another site its levels may differ.", "VASP then ran DD-RSH-CAM on three of the defect's structures and on the perfect cell, with the atoms held. Those are the states that were stable in r²SCAN or might become so, and the hybrid hasn't tested any other charge. The valence-band top is the perfect cell's highest level, moved by r²SCAN's step from its k-point to the true top, and the gap of 5.2 eV is DD-RSH-CAM's by our DFT code. DD-RSH-CAM's share of exact exchange falls from 100% at short range to 35% at long range, which is the inverse of the crystal's electronic permittivity, and is half way between at 0.4 Å.", "Its levels in DD-RSH-CAM aren't settled, since the exact exchange reaches too far for a supercell of this shape.", "Counting from the valence-band top, the study from r²SCAN+rVV10's energies, in HSE06's gap of 3.6 eV, has (+1/0) at 0.85 eV; (0/−1) at 3.62 eV. That puts (+1/0) 2.79 eV and (0/−1) 0.03 eV below HSE06's conduction-band bottom.", "These further numbers aren't settled. By DD-RSH-CAM's own states, at +1, 0 and −1, (+1/0) lies 1.76 eV above the valence-band top, and (0/−1) lies 0.04 eV below the conduction-band bottom.", "The remaining notes are on the crystal's structure and ground state.", "Its volume ends 6% smaller than in the measured structure from which it began. The calculation leaves out thermal and zero-point expansion."]}, "run_times": {"this_property": ["Our DFT code, r²SCAN DFPT permittivity and Born charges with their ground state (76 atoms, 20 k-points, further k-points of its own for the field's response): 62 s on 16 vCPUs (Intel Xeon).", "Our DFT code, RPA@r²SCAN dielectric matrix at one q-point with its ground state (76 atoms, 2 k-points, 3,614 empty bands, 100 eV screening cutoff): 11 min on 16 vCPUs (Intel Xeon).", "Our DFT code, DD-RSH-CAM single point (76 atoms, 10 k-points): 4.0 min on 32 vCPUs (Intel Xeon).", "Our DFT code, DD-RSH-CAM's screened stand-in single point with band energies (76 atoms, 10 k-points, bands at 2 k-points): 4.9 min on 32 vCPUs (Intel Xeon).", "Our DFT code, r²SCAN single point, 2 runs (76 atoms): 12 s (12 k-points) and 17 s (48 k-points) on 16 vCPUs (Intel Xeon).", "Our DFT code, r²SCAN single point with band energies, 4 runs (76 atoms): from 11 s (12 k-points, bands at 8 k-points) to 31 s (12 k-points, bands at 42 k-points) on 16 vCPUs (Intel Xeon), summing to 70 s.", "Our DFT code, HSE06 single point with band energies (76 atoms, 10 k-points, bands at 2 k-points): 4.5 min on 32 vCPUs (Intel Xeon).", "Our DFT code, r²SCAN DFPT Γ-point phonons, permittivity and Born charges with their ground state (76 atoms, 20 k-points, further k-points of its own for the field's response): 4.7 min on 16 vCPUs (Intel Xeon).", "pydefect, finite-size charge corrections, 10 runs: 3 to 5 s each on 4 vCPUs, summing to 36 s.", "Its runs, timed or not, include those on the perfect crystal, and the semilocal search for the defect's structures."]}}